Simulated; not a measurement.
{"formula": "Sr2YAsO6", "space_group": "Fm-3m", "property": "point defect", "of": {"defect": "O vacancy"}, "method": {"name": "r²SCAN supercell at one k-point, searched from several starting structures in PBEsol, corrected for its size, and set against HSE06's band edges", "program": "VASP 6.6.1, with our DFT code for the band edges and the permittivity, and pydefect 0.10.1 for the correction", "known_error": "Seven anion vacancies' levels were 0.6 eV from measured ones on average; formation energies were 0.5 eV off for Schottky and Frenkel pairs, nearly all in halides, and a like calculation of neutral oxygen vacancies was 0.8 eV off."}, "notes": ["Charges from +2 to −2 were calculated, in a supercell of 60 atoms whose images lie 9.8 Å apart. There, at one mean-value k-point, away from Γ, VASP relaxed twelve defect structures with PBEsol, and then, with r²SCAN, the best at each charge that the defect held. A relaxation stops, often at its first step in the second functional, once it is predicted to gain under 4 meV more in the first or 8 meV in the second, and that gain is counted. One that runs out of steps may have up to 50 meV left. The size correction (after Kumagai and Oba) uses a static permittivity of 26.", "The remaining notes are on the crystal's structure and ground state.", "The gap in r²SCAN is typically 20 to 30% too narrow, by our tests."], "caution": "Some of these results are doubtful; see the notes after them.", "values": {"stable_charges": null, "transition_levels": null, "formation_energy_with_fermi_level_at_valence_band_top_eV": null, "formation_energy_with_fermi_level_in_mid_gap_eV": null}, "structure": {"cell": {"a": 8.038}, "sites": [["Sr", "8c", 0.25, 0.25, 0.25], ["Y", "4a", 0, 0, 0], ["As", "4b", 0.5, 0.5, 0.5], ["O", "24e", 0.2719, 0, 0]], "relaxed_in": "r²SCAN", "starting_structure": "a guess, made by putting other elements into a known structure and scaling its cell"}, "ground_state": {"method": "r²SCAN", "program": "our DFT code", "energy_above_hull_meV_per_atom": 67, "magnetic_order": "none"}, "notes_on_the_results": {"notes": ["The band edges are HSE06's, by our DFT code, 5.8 eV apart. Aligned by the mean electrostatic potential, HSE06's valence-band top lies 0.79 eV below r²SCAN's, and its conduction-band bottom 0.37 eV above r²SCAN's, whose gap is 4.66 eV with the supercell's settings. Unless it is said below, a deep level stays put while those edges move, so its depth changes by that edge's shift.", "The defect's levels aren't settled, since at a charge of −2 the whole cell rearranged. Started from the same rearrangement, the perfect supercell falls by 0.59 eV in PBEsol, so at the search's rough settings the crystal itself isn't stable.", "The study goes on without counting those runs of the defect, so none of the numbers below is settled. That leaves no calculated state at a charge of −2, though one there may be stable. It may lie far lower, so any formation energy below may be far too high, and any charge beyond those that were calculated is a guess. Started from the distortion around one of the defect's states, the perfect supercell falls by 0.55 eV in PBEsol, and each state's energy may hold a gain of that kind. As the Fermi level rises through the gap, the defect's charge goes from +2 to 0, then −1. (+2/0) lies 2.73 eV above the valence-band top and 3.09 eV below the conduction-band bottom. It takes more than one electron at once (negative U), and there the charge +1 lies 0.11 eV higher. (0/−1) lies 4.81 eV above the valence-band top and 1.01 eV below the conduction-band bottom.", "At a charge of +2, its nearest As (at first 1.83 Å away) moves by under 0.05 Å on average, and its nearest Y (at first 2.19 Å away) moves by under 0.05 Å on average. At a charge of 0, its nearest As (at first 1.83 Å away) moves about 0.2 Å inwards, and its nearest Y (at first 2.19 Å away) moves about 0.05 Å outwards. At a charge of −1, with one unpaired electron and 46% of the atoms' spin on one Y and one As, its nearest As (at first 1.83 Å away) moves about 0.15 Å inwards, and its nearest Y (at first 2.19 Å away) moves about 0.05 Å outwards.", "Formation energy, not settled: 1.57 eV with the Fermi level in mid-gap (−3.90 eV at the valence-band top and 0.55 eV at the conduction-band bottom), under the conditions of growth that favour the defect most, with a chemical potential, counted from the element at 0 K, of −2.98 eV for O, in equilibrium with elemental As, solid Sr₃(AsO₄)₂ from the Materials Project and solid SrO from the Materials Project. Under the conditions that favour it least, it costs 1.88 eV more. Where the energy is below zero, the defect would form until it had moved the Fermi level. These energies put the crystal 67 meV per atom above its competing phases of other formulas, so it is taken as level with them, which narrows the chemical potentials' range or fixes them.", "At a charge of +2 the defect can capture an electron from the conduction-band bottom, which frees 2.98 eV. Its luminescence isn't settled, since its levels aren't, so these numbers are only for information. The atoms then move, by 6.9 amu^½ Å in mass-weighted distance, and give 1.84 eV to phonons, so the emission peaks at 1.14 eV. Of that relaxation, 0.48 eV is the correction for the cell's size, mostly for the ions' polarisation beyond it. The motion and its forces are only those within the cell. By the forces that set off that motion, the phonons' mean energy is 44 meV, and so the Huang–Rhys factor is 42. That makes the band 0.67 eV wide at half its height in the cold, and 0.81 eV at 300 K. The two states' parabolas cross 0.18 eV up, which is the classical barrier to capture without light. Any error in HSE06's gap passes into these energies. This capture is at the level (+2/+1), 2.84 eV above the valence-band top and 2.98 eV below the conduction-band bottom. That isn't among the levels above, since the state at a charge of +1 misses being stable by 0.11 eV where it comes nearest. In that state, with one unpaired electron and 80% of the atoms' spin on one As and four O, its nearest As (at first 1.83 Å away) moves by under 0.05 Å on average, and its nearest Y (at first 2.19 Å away) moves about 0.05 Å outwards.", "At a charge of −1 and −2 at least one starting structure didn't settle, or rearranged the whole cell, and is left out.", "These further numbers aren't settled. A state at a charge of −2 isn't counted, since the whole cell rearranged. If it is counted, then by r²SCAN's own states, at +2, +1, 0, −1 and −2, (0/−2) lies 1.08 eV below the conduction-band bottom. A rearranged cell's energy may include the 0.59 eV that the perfect supercell gains too."]}, "run_times": {"this_property": ["Our DFT code, r²SCAN single point (10 atoms, 4×4×4 k-mesh): 8 s on 4 vCPUs (Intel Xeon).", "Our DFT code, HSE06 single point (10 atoms, 4×4×4 k-mesh): 11 s on 16 vCPUs (Intel Xeon).", "Our DFT code, r²SCAN single point with band energies (10 atoms, 5×5×5 k-mesh, bands at 4 k-points): 8 s on 4 vCPUs (Intel Xeon).", "Our DFT code, r²SCAN DFPT Γ-point phonons, permittivity and Born charges with their ground state (10 atoms, 4×4×4 k-mesh, further k-points of its own for the field's response): 59 s on 4 vCPUs (Intel Xeon).", "pydefect, finite-size charge corrections, 15 runs: 2 to 3 s each on 4 vCPUs (Intel Xeon), summing to 31 s.", "Its runs, timed or not, include those on the perfect crystal, and any on an element, but not those behind its hull of competing phases."]}}